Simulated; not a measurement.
{"formula": "RbK4CuAs2", "space_group": "P6_3/mmc", "property": "refractive index and optical absorption", "method": {"name": "r²SCAN+rVV10 by independent particles, moved to HSE06's gap, without excitons, local fields, phonons or spin–orbit coupling", "program": "dft", "known_error": "In our tests on 54 crystals with direct gaps over 1.2 eV, it missed the refractive index measured below the gap by 3% on average, while Abbe numbers were about a quarter too high, and absorption near the edge was often only half the measured."}, "notes": ["The onsets share the error of HSE06's gap. In our tests on 80 compounds of Cu or Ag, HSE06 missed the measured gap by 0.35 eV on average, and was usually too narrow."], "caution": "The crystal's structure or ground state is in some doubt; see the notes after the results.", "structure": {"cell": {"a": 5.736, "c": 18.634}, "sites": [["Rb", "2c", "1/3", "2/3", 0.25], ["K", "4e", 0, 0, 0.145], ["K", "4f", "1/3", "2/3", 0.0494], ["Cu", "2d", "1/3", "2/3", 0.75], ["As", "4f", "1/3", "2/3", 0.6262]], "relaxed_in": "r²SCAN+rVV10", "starting_structure": "a calculated one, made by putting other elements into a structure from the Materials Project or the Crystallography Open Database and relaxing it with the learned potential PET-OMat"}, "values": {"refractive_index_at_long_wavelengths": 2.41, "electronic_permittivity": 5.79, "refractive_index_at_589_nm": 3.1, "refractive_index_at_589_nm_by_polarisation": {"across c": 2.72, "along c": 3.74}, "birefringence_at_long_wavelengths": 0.449, "birefringence_at_589_nm": 1.026, "abbe_number": null, "onset_of_direct_absorption_at_1_per_μm_eV": 1.69, "onset_above_band_gap_eV": 0.68, "onset_of_direct_absorption_at_10_per_μm_eV": 2.19, "direct_absorption_at_589_nm_per_μm": 8.1, "efficiency_of_an_ideal_solar_cell_0.5_μm_thick_by_direct_absorption_percent": 18.2}, "ground_state": {"method": "r²SCAN+rVV10", "program": "dft", "energy_above_hull_meV_per_atom": 1, "magnetic_order": "none"}, "notes_on_the_results": {"notes": ["Every transition is moved up by 0.38 eV, which makes the least direct gap 1.06 eV, as in HSE06. The band gap in HSE06 is 1.01 eV, and without phonons nothing is absorbed between the two.", "The transition across r²SCAN+rVV10's least direct gap, at Γ, is forbidden or nearly so: its Kane energy 2|p|²/m is under 0.01 eV. The first transition at that point whose mean Kane energy is 1 eV or more lies 0.77 eV higher.", "Direct absorption that is under 1 per μm, but can still matter in a thick piece, begins at the least direct gap of 1.06 eV.", "The polarisations' onsets lie close together: their spread, from where one reaches 1 per μm to where all do, is 0.06 eV.", "Up to 8 eV, the mean ε₂, smoothed by 0.1 eV, has 5 peaks, of which the lowest in energy and the most prominent are 6.8 at 2.5 eV, 6.8 at 2.8 eV, 6.3 at 3.3 eV and 8.0 at 4.2 eV.", "Light of 589 nm lies above the direct gap, so the index there is the real part of a complex one, which we haven't tested and which can change fast with the wavelength. The mean index doesn't rise from 656 nm to 486, where it is 2.98 and 2.67, so it has no Abbe number.", "Sunlight (AM1.5G) offers 47.6 mA/cm² above the band gap of 1.01 eV, of which a film 500 nm thick on a mirror, with no reflection at its front, absorbs 28.0. With only the radiative loss of a perfect absorber with that gap, a film's efficiency would be 18.2%.", "The remaining notes are on the crystal's structure and ground state.", "At its size, the gap in r²SCAN+rVV10 is typically 20 to 40% too narrow, by our tests, and can be under half the real one."]}, "run_times": {"this_property": ["HSE06 single point with band energies (16 atoms, 50 k-points, bands at 4 k-points): 41 s on 32 vCPUs (Intel Xeon).", "r²SCAN+rVV10 single point with independent-particle optics (16 atoms, 72 k-points, 186 bands, k·p interpolation between the k-points): 2.2 min on 4 vCPUs (Intel Xeon).", "r²SCAN+rVV10 single point with independent-particle optics (16 atoms, 72 k-points, 1 k-point for the optics, 27 empty bands): 64 s on 4 vCPUs (Intel Xeon).", "Together these used 35 vCPU-minutes."]}}